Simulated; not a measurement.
{"formula": "AsP3", "space_group": "Pm", "property": "lattice thermal conductivity", "of": {"temperature_K": 300}, "method": {"name": "the phonons' Boltzmann equation with three-phonon, four-phonon and isotope scattering but none by electrons, and wave-like tunnelling between branches, on forces from r²SCAN+rVV10", "program": "The DFT code, phono3py 4.13 and FourPhonon 1.3, with our own scripts for the force constants", "known_error": "In our test on six metals, against the lattice's part in published calculations that have the electrons' scattering, three came within 15% and three were about 2 to 4 times too high, and four carbides and nitrides that we checked for their high values were 4 to 9 times too high."}, "notes": ["As and P are ordered here on sites with like surroundings, over which a real sample may mix them at random. The conductivity is the ordered model's. Scattering by disorder is left out, so the disordered alloy's may be several times lower, above all where it mixes unlike masses.", "The conductivity is a mean over directions, for the perfect lattice as it is at 0 K, whether or not that survives to this temperature.", "The force constants were fitted to the forces in 250 randomly displaced supercells, without the long-range forces of Born charges, which need a gap.", "Across weak bonds the value is the least sure: in three layered crystals, other random supercells moved it by 11 to 24%, and the ratio of the best direction to the worst by up to 37%.", "The strongest bonds set the cubic forces' share, which says little of a loosely held atom.", "The carriers' medians are weighted by the heat that each mode carries, and that of the free path needn't be the product of the other two. These medians follow whichever modes still carry the heat, so more scattering can raise them.", "The carriers' speed along a direction is only its part that way, and the figures that name no direction are of the mean.", "Branches are counted from the lowest at each wavevector.", "The phonons' mesh has 4,199 wavevectors, and a listed mode's share of the heat is that of all its equivalent wavevectors together. The modes nearest Γ also stand for the longer waves that the mesh misses, so their shares, and those of the lowest frequencies, depend on the mesh.", "Tunnelling between branches is in the conductivity, and is left out of the shares of the heat and of the medians.", "The grains' walls are taken to scatter every phonon. The values by axis within one grain include tunnelling.", "An element's sites are numbered in the order in which the structure lists them.", "The heat capacity and the diffusivity too are the vibrations' alone.", "The supercells' electrons are smeared by 0.2 eV, which weakens any anomaly that comes from the Fermi surface.", "Wavevectors q are in the reciprocal axes of the conventional cell."], "caution": "The crystal's structure or ground state is in some doubt; see the notes after the results.", "structure": {"cell": {"a": 5.264, "b": 3.523, "c": 3.881, "beta": 96.71}, "sites": [["As", "1a", 0, 0, 0], ["P", "1a", 0.4745, 0, 0.0874], ["P", "1b", 0.5177, 0.5, 0.4726], ["P", "1b", 0.9502, 0.5, 0.5796]], "relaxed_in": "r²SCAN+rVV10", "starting_structure": "a calculated one from the Alexandria database"}, "values": {"conductivity_W_per_m_K": 10, "conductivity_by_axis_W_per_m_K": {"a": 7.3, "b": 18, "c": 4.8}, "principal_conductivities_W_per_m_K": [3.5, 9.2, 18], "isotopically_pure_conductivity_W_per_m_K": 10, "conductivity_in_100_nm_grains_W_per_m_K": 8.0, "conductivity_by_axis_within_one_100_nm_grain_W_per_m_K": {"a": 5.8, "b": 14, "c": 3.8}, "frequency_below_which_heat_is_carried_in_100_nm_grains_cm-1": {"50%": 109, "90%": 248}, "percent_of_heat_by_the_lowest_three_branches_in_100_nm_grains": 67, "lattice_thermal_diffusivity_mm2_per_s": 4.9, "isochoric_heat_capacity_MJ_per_m3_K": 2.07, "heat_carriers": {"median_free_path_nm": 19, "median_speed_km_per_s": 2.9, "median_lifetime_ps": 6.3, "percent_of_heat_capacity_that_carries_half_the_heat": 4.7}, "heat_carriers_along_the_best_direction": {"median_speed_km_per_s": 2.5, "median_lifetime_ps": 6.3, "percent_of_heat_capacity_that_carries_half_the_heat": 3.8}, "heat_carriers_along_the_worst_direction": {"median_speed_km_per_s": 1.2, "median_lifetime_ps": 6.6, "percent_of_heat_capacity_that_carries_half_the_heat": 2.9}, "frequency_below_which_heat_is_carried_cm-1": {"50%": 99, "90%": 205}, "percent_of_heat_by_frequency_cm-1": {"0 to 50": 16, "50 to 100": 34, "100 to 150": 28, "150 to 200": 11, "200 to 250": 3, "250 to 300": 2, "300 to 350": 4, "over 350": 2}, "percent_of_heat_by_branch": {"1": 19, "2": 27, "3": 27, "4": 7, "5": 7, "6": 4, "7 to 12": 9}, "modes_that_carry_the_most_heat": [{"branch": 3, "at": "q = (0, 1/19, 0)", "equivalent_wavevectors": 2, "frequency_cm-1": 34, "speed_km_per_s": 6.5, "lifetime_ps": 50, "percent_of_heat": 1.2}, {"branch": 3, "at": "q = (1/13, 1/19, 0)", "equivalent_wavevectors": 4, "frequency_cm-1": 42, "speed_km_per_s": 6.2, "lifetime_ps": 28, "percent_of_heat": 1.0}, {"branch": 3, "at": "q = (0, 1/19, 1/17)", "equivalent_wavevectors": 4, "frequency_cm-1": 49, "speed_km_per_s": 6.7, "lifetime_ps": 22, "percent_of_heat": 1.0}, {"branch": 3, "at": "q = (1/13, 1/19, −1/17)", "equivalent_wavevectors": 4, "frequency_cm-1": 46, "speed_km_per_s": 6.3, "lifetime_ps": 19, "percent_of_heat": 0.7}, {"branch": 3, "at": "q = (1/13, 2/19, 0)", "equivalent_wavevectors": 4, "frequency_cm-1": 69, "speed_km_per_s": 6.2, "lifetime_ps": 21, "percent_of_heat": 0.6}, {"branch": 3, "at": "q = (1/13, 0, 0)", "equivalent_wavevectors": 2, "frequency_cm-1": 33, "speed_km_per_s": 6.7, "lifetime_ps": 24, "percent_of_heat": 0.6}, {"branch": 2, "at": "q = (1/13, 0, 0)", "equivalent_wavevectors": 2, "frequency_cm-1": 15, "speed_km_per_s": 3.1, "lifetime_ps": 94, "percent_of_heat": 0.5}, {"branch": 3, "at": "q = (0, 0, 1/17)", "equivalent_wavevectors": 2, "frequency_cm-1": 24, "speed_km_per_s": 4.8, "lifetime_ps": 37, "percent_of_heat": 0.5}], "heat_capacity_weighted_anharmonic_linewidth_percent_of_frequency": 1.2, "cubic_forces_at_classical_thermal_displacements_percent_of_harmonic": 16, "four_phonon_percent_of_heat_carrying_phonons_scattering": 6, "tunnelling_percent_of_conductivity": 1}, "ground_state": {"method": "r²SCAN+rVV10", "program": "dft", "energy_above_hull_meV_per_atom": 77, "magnetic_order": "none"}, "notes_on_the_results": {"notes": ["The direction of the lowest principal value lies 29° from c.", "In r²SCAN+rVV10 the crystal has no gap, or one of under 0.1 eV. Heat that electrons carry, which is most of a good metal's, is left out, and so is their scattering of phonons. In our test, InAs, InSb and black phosphorus, whose calculated gaps are under 0.1 eV, came within 13% of their measured conductivities. Cu, TiC and θ-TaN came within 15% of the lattice's part in published calculations that have that scattering, but W was 4 times as high. Al was about 2 to 3.5 times as high as published even without it. TiN, HfN, TaC and NbC, which were checked for their high values, were 4 to 9 times as high as published lattice parts.", "The conductivity would be 8% higher without four-phonon scattering, and 11% lower in the relaxation-time approximation.", "Our own correction for the longest sound waves, which phono3py's mesh samples poorly, gives 4% of the conductivity.", "By the fitted force constants, the lowest optical mode at Γ is 120 cm⁻¹, with 71% of its kinetic energy on P (33% on P1 and 29% on P2) and 29% on As; and the lowest mode of the waves that double the cell, at q = (1/2, 0, 0), is 61 cm⁻¹, moving the atoms mostly along c, with 54% of its kinetic energy on P (28% on P3 and 18% on P2) and 46% on As. A mode can be low because its atoms are heavy, so these shares needn't show which atom is held most loosely.", "A separate calculation of its harmonic spectrum, by frozen waves, found no imaginary mode at its own wavevectors.", "The remaining notes are on the crystal's structure and ground state.", "The crystal's relaxation moved far from the starting structure.", "Started from a learned potential's guess instead, DFT relaxes the crystal into another form, with space group Pm and 23.54 Å³ per atom, which is 5 meV per atom lower.", "Another structure of this formula, one from Alexandria in space group Cm, lies 16 meV per atom below the crystal."]}, "run_times": {"this_property": ["Drawing of randomly displaced supercells: 1 s on 4 vCPUs (AMD EPYC).", "r²SCAN+rVV10 single point, 254 runs: from 4 s (16 atoms, 48 k-points) to 30 s (32 atoms, 36 k-points) on 16 vCPUs, summing to 47 min.", "phono3py and FourPhonon, phonon Boltzmann transport with three-phonon scattering and randomly sampled four-phonon processes, after a fit of force constants to given forces (4 atoms, 4,199 three-phonon q-points): 8.2 min on 16 vCPUs (AMD EPYC).", "Together these used 15 vCPU-hours."]}}